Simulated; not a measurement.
{"formula": "K2MgCl4", "space_group": "I4/mmm", "property": "phonon spectrum", "method": {"name": "harmonic phonons by finite displacements in r²SCAN+rVV10", "program": "Our DFT code for the forces and phonopy 4.13 for the interpolation, with our own scripts for the force constants and sums", "known_error": "In our tests of r²SCAN, 11 of 136 crystals with a measured structure had an imaginary mode, and in 7 crystals whose lowest mode was at 20i to 73i cm⁻¹, VASP's lay within 9 cm⁻¹ of it."}, "notes": ["The force constants are from frozen waves at 10 distinct wavevectors, on a superlattice that is at least 13 Å across.", "The LO–TO splitting is from Born charges and ε∞ found by perturbation theory in our DFT code with r²SCAN.", "The optical frequencies at Γ are without the shift of the longitudinal modes.", "The zone's boundary is listed only where a wave doubles the cell.", "The dispersion's lines are in the reciprocal axes of the conventional cell, and run from Γ up to the wave that doubles the primitive cell. A point with * is interpolated, which is least sure for the lowest branches, and can make a real mode imaginary. At ζ = 0 the longitudinal modes have their shift for that direction.", "A negative frequency is an imaginary one.", "Wavevectors q are in the reciprocal axes of the conventional cell.", "The remaining notes are on the crystal's structure and ground state.", "The gap of a halide in r²SCAN+rVV10 is typically 25 to 35% too narrow, by our tests."], "caution": "Some of these results are doubtful; see the notes after them.", "structure": {"cell": {"a": 4.896, "c": 15.502}, "sites": [["K", "4e", 0, 0, 0.3583], ["Mg", "2a", 0, 0, 0], ["Cl", "4c", 0, 0.5, 0], ["Cl", "4e", 0, 0, 0.1612]], "relaxed_in": "r²SCAN+rVV10", "starting_structure": "a calculated one from the Materials Project"}, "values": {"has_imaginary_modes": true, "most_imaginary_frequency_cm-1": -25, "most_imaginary_at": "q = (1/2, 1/2, 0)", "highest_frequency_cm-1": 369, "optical_frequencies_at_gamma_cm-1": [69, 69, 72, 72, 98, 98, 111, 111, 115, 137, 144, 163, 163, 176, 213, 261, 326, 326], "highest_longitudinal_frequency_at_gamma_cm-1": 369, "frequencies_at_zone_boundary_cm-1": {"q = (1/2, 1/2, 0)": [-25, 13, 30, 73, 79, 81, 93, 98, 102, 111, 115, 150, 152, 165, 176, 183, 215, 268, 308, 316, 316], "q = (0, 0, 1)": [28, 28, 67, 67, 74, 74, 88, 92, 92, 112, 112, 114, 115, 116, 163, 163, 190, 241, 308, 326, 326], "q = (1/2, 0, 1/2)": [35, 62, 63, 69, 70, 96, 96, 97, 103, 119, 124, 132, 138, 158, 158, 173, 188, 273, 284, 316, 325]}, "dispersion_cm-1": {"(ζ, 0, 0)": {"ζ = 0": [0, 0, 0, 69, 72, 72, 96, 98, 98, 111, 115, 118, 137, 144, 163, 176, 194, 213, 261, 326, 369], "ζ = 1/4*": [33, 39, 67, 69, 70, 71, 84, 98, 103, 119, 126, 126, 145, 150, 162, 174, 197, 225, 263, 326, 355], "ζ = 1/2": [35, 61, 63, 69, 72, 93, 95, 95, 104, 121, 123, 132, 142, 156, 158, 173, 189, 273, 284, 316, 325], "ζ = 3/4*": [48, 50, 67, 71, 72, 74, 91, 92, 103, 113, 118, 120, 126, 137, 163, 185, 209, 215, 290, 326, 342], "ζ = 1": [28, 28, 67, 67, 74, 74, 88, 92, 92, 112, 112, 114, 115, 116, 163, 163, 190, 241, 308, 326, 326]}, "(ζ, ζ, 0)": {"ζ = 0": [0, 0, 0, 69, 72, 72, 96, 98, 98, 111, 115, 118, 137, 144, 163, 176, 194, 213, 261, 326, 369], "ζ = 1/8*": [22, 35, 50, 72, 72, 74, 86, 96, 101, 109, 124, 127, 139, 146, 175, 176, 195, 212, 262, 319, 368], "ζ = 1/4": [30, 55, 56, 74, 78, 79, 85, 94, 96, 108, 128, 141, 143, 158, 172, 191, 206, 231, 265, 306, 361], "ζ = 3/8*": [7, 30, 51, 77, 79, 81, 91, 91, 99, 110, 121, 148, 149, 168, 172, 185, 218, 267, 271, 308, 343], "ζ = 1/2": [-25, 13, 30, 73, 79, 81, 93, 98, 102, 111, 115, 150, 152, 165, 176, 183, 215, 268, 308, 316, 316]}, "(0, 0, ζ)": {"ζ = 0": [0, 0, 0, 69, 69, 72, 72, 98, 98, 111, 111, 115, 144, 161, 163, 163, 177, 213, 320, 326, 326], "ζ = 1/4*": [10, 10, 26, 70, 70, 71, 71, 97, 97, 111, 111, 115, 138, 156, 163, 163, 180, 217, 318, 326, 326], "ζ = 1/2": [19, 19, 52, 69, 69, 72, 72, 95, 95, 112, 112, 115, 127, 143, 163, 163, 186, 228, 314, 326, 326], "ζ = 3/4*": [25, 25, 68, 68, 74, 74, 75, 93, 93, 112, 112, 115, 118, 127, 163, 163, 189, 237, 310, 326, 326], "ζ = 1": [28, 28, 67, 67, 74, 74, 88, 92, 92, 112, 112, 114, 115, 116, 163, 163, 190, 241, 308, 326, 326]}}, "density_of_states": {"bin_width_cm-1": 20, "percent_of_modes": [1, 4, 5, 14, 14, 11, 8, 7, 8, 6, 3, 1, 1, 5, 1, 4, 3, 3, 0], "percent_imaginary": 0.5}, "mean_frequency_cm-1": null, "zero_point_energy_meV_per_atom": null, "vibrational_entropy_J_per_K_mol_atoms": null, "isochoric_heat_capacity_J_per_K_mol_atoms": null}, "ground_state": {"method": "r²SCAN+rVV10", "program": "our DFT code", "energy_above_hull_meV_per_atom": 14, "magnetic_order": "none"}, "notes_on_the_results": {"notes": ["There are imaginary modes at 2 of the 10 wavevectors that were calculated. The lowest calculated mode is 25i cm⁻¹ at q = (1/2, 1/2, 0). It has 84% of its kinetic energy on Cl and 16% on K. Cl moves furthest. So the crystal would distort at 0 K, unless zero-point motion prevents it. Heat can make such a structure stable, which harmonic phonons can't show.", "The sums over the modes don't count as values, since they need every mode to be real. With every imaginary mode, which is 0.5% of all, taken as a real one of the same size, the sums over the zone give a mean frequency of 145 cm⁻¹, a zero-point energy of 27.0 meV per atom, and at 298 K an entropy of 39.3 and a heat capacity of 23.7 J/(K·mol of atoms).", "The remaining notes are on the crystal's structure and ground state.", "Only estimates put some other structures of this formula higher, so one may still be lower. They rest partly on a stored DFT result in ABINIT's r²SCAN, shifted by a fit to the scale of our DFT code's r²SCAN+rVV10, and partly on a structure that a learned potential relaxed, and DFT didn't."]}, "run_times": {"this_property": ["Our DFT code, r²SCAN+rVV10 single point, 36 runs: from 6 s (7 atoms, 128 k-points) to 1.8 min (28 atoms, 32 k-points) on 4 vCPUs, summing to 23 min.", "Our DFT code, r²SCAN+rVV10 single point, 10 runs: from 9 s (14 atoms, 64 k-points) to 21 s (28 atoms, 32 k-points) on 16 vCPUs, summing to 2.5 min.", "Our DFT code, r²SCAN+rVV10 single point, 3 runs (28 atoms, 32 k-points): 3 s each on one H100 GPU, summing to 9 s.", "Our DFT code, r²SCAN DFPT permittivity and Born charges with their ground state (7 atoms, 75 k-points, further k-points of its own for the field's response): 11 s on 4 vCPUs (AMD EPYC 9R45).", "phonopy, phonon spectrum and thermal properties from given force constants (7 atoms): 2 s on 4 vCPUs (AMD EPYC).", "phonopy, phonon density of states from given force constants (7 atoms): 2 s on 4 vCPUs (AMD EPYC).", "phonopy, phonon dispersion from given force constants (7 atoms): 2 s on 4 vCPUs (AMD EPYC).", "Together these used 2.2 vCPU-hours and 9 s of an H100."]}}